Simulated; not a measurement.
{"material": "amorphous Co₇₆Cr₁₂P₁₂", "nominal_atomic_percent": {"Co": 76.0, "Cr": 12.0, "P": 12.0}, "how_its_cells_were_made": "The learned potential PET-OMat-S 1.0 cooled 4 melts of about 100 atoms (starting temperature 1600 to 1800 K) at 18 to 160 K/ps, with its pressure corrected to DFT's, to 45% of their starting temperature, and then to 300 K in a few ps. VASP, in r²SCAN at one k-point, with collinear spin from a ferromagnetic start, then relaxed each glass's atoms and volume at 0 K. So fast a quench leaves more disorder than a real glass has, and the composition may really crystallise or unmix.", "cell": "Number 3 of 4. One cell's values scatter about the glass's.", "atoms_in_the_cell": {"Co": 76, "Cr": 12, "P": 12}, "structure": {"method": "A learned potential's quench, relaxed in r²SCAN by VASP.", "cubic_cell_side_angstrom": 10.406, "positions_angstrom": {"Co": [[0.2, 0.24, 2.62], [7.67, 3.27, 1.52], [7.62, 7.14, 10.1], [10.25, 10.39, 0.1], [9.85, 0.0, 8.01], [4.72, 9.98, 7.54], [8.8, 1.22, 1.29], [6.63, 6.58, 5.09], [2.09, 2.17, 5.79], [7.3, 4.42, 9.61], [7.57, 4.59, 3.68], [2.22, 7.15, 0.0], [8.38, 8.61, 7.76], [10.22, 8.6, 3.88], [8.38, 0.17, 3.71], [6.8, 2.18, 3.85], [9.72, 4.72, 2.7], [2.96, 7.43, 2.24], [6.78, 2.87, 7.73], [9.7, 4.09, 0.34], [5.14, 4.38, 3.87], [0.87, 4.31, 6.69], [1.77, 3.24, 0.11], [10.03, 6.42, 7.32], [2.02, 7.85, 4.56], [8.6, 6.83, 3.23], [3.25, 4.19, 5.86], [6.53, 2.04, 10.34], [5.36, 4.9, 6.74], [4.03, 2.11, 7.07], [8.95, 8.89, 1.74], [5.55, 4.43, 0.97], [3.27, 3.32, 2.23], [1.09, 1.37, 9.2], [2.76, 5.59, 3.86], [5.52, 6.05, 9.11], [2.85, 8.53, 6.72], [0.43, 8.61, 6.74], [4.21, 2.27, 4.49], [4.51, 8.25, 4.49], [7.11, 0.32, 8.11], [5.4, 10.09, 10.27], [8.87, 4.1, 7.56], [6.25, 8.46, 8.76], [10.02, 6.52, 1.01], [2.28, 1.47, 3.52], [9.0, 2.48, 3.25], [1.39, 10.08, 5.06], [4.94, 8.95, 2.21], [1.61, 9.33, 9.12], [6.72, 0.36, 1.81], [9.51, 3.71, 5.16], [3.66, 0.08, 5.48], [2.61, 3.5, 8.23], [0.99, 5.42, 9.33], [8.73, 7.75, 5.56], [3.37, 5.83, 8.08], [3.29, 0.55, 9.27], [0.13, 6.06, 4.79], [3.21, 9.23, 0.6], [0.96, 8.72, 1.39], [5.86, 1.12, 6.1], [1.98, 0.8, 0.98], [3.88, 8.24, 8.94], [1.63, 5.15, 1.55], [8.01, 9.86, 10.06], [3.95, 2.38, 0.1], [2.02, 6.25, 6.21], [7.87, 5.53, 1.36], [4.83, 7.25, 0.5], [7.13, 8.59, 3.51], [4.2, 0.84, 1.91], [4.98, 3.81, 8.92], [3.39, 4.95, 10.26], [0.02, 2.11, 7.04], [2.03, 0.38, 7.27]], "Cr": [[0.68, 2.66, 2.05], [10.02, 8.0, 9.46], [6.67, 9.16, 5.93], [7.43, 6.3, 7.57], [1.28, 3.79, 4.08], [0.05, 1.51, 4.72], [2.78, 9.67, 3.09], [8.24, 1.57, 6.1], [5.57, 0.08, 3.97], [5.94, 6.58, 2.7], [8.77, 2.01, 9.21], [5.1, 7.44, 6.91]], "P": [[5.29, 1.42, 8.69], [4.42, 6.13, 5.12], [3.92, 5.48, 1.99], [6.24, 3.21, 5.61], [0.82, 6.82, 2.84], [0.29, 3.4, 8.8], [1.58, 7.27, 8.18], [9.11, 5.75, 9.29], [6.78, 8.51, 1.17], [8.53, 5.53, 5.67], [5.53, 2.52, 2.16], [9.37, 9.91, 5.7]]}}, "density": {"method": "The volume that VASP's r²SCAN gave after the learned potential's quench.", "known_error": "Against 31 measured amorphous metals it was 3% high on average, and its root-mean-square error in a change was 9%.", "g_per_cm3": 8.07}}